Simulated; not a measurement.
{"formula": "Ba3Sr3Ca", "space_group": "C2/m", "property": "orbital make-up of the electronic states", "method": {"name": "r²SCAN, with Löwdin's projections of the states", "program": "our DFT code", "known_error": "In our tests on 61 crystals, our DFT code and VASP agreed within 0.05 eV on a centre and 1 point on a share nine times in ten, but another choice of orbitals often changes a share by 10 to 60% of itself, and typically moves a centre by 0.1 eV, or by 0.3 for an early metal's d and 0.7 for a metal's p."}, "notes": ["Our DFT code projects the states on free atoms' orbitals, made orthogonal by Löwdin's method, and our own script averages over energy, so counts and shares are approximate.", "A shell's centre is the mean energy of the middle 80% of its filled states, over all its element's atoms, and its marks are the means around their 10% and 90% points. Its count includes its share of the bonds, so a formally empty shell has one too.", "Energies are from the Fermi level, and states are counted down to −17 eV. A shell may have gaps between its marks, so its centre is a mean and needn't be a level. Weight in a distant band can pull a mark far out, and the centre too.", "Densities of states are of both spins, and are converged to about 5%, except beside narrow peaks and in dips. Those at the Fermi level are averaged over about 0.1 eV, so beside a steep edge they take in its tail.", "The rest of the states lies in shells that aren't named, such as most elements' outer s, or in no orbital, as between the atoms. Most metals' empty p shells aren't projected on, so their neighbours' counts and shares take in part of that weight.", "The empty d shells of Ba, Sr and Ca are projected on for the shares, and not for the counts.", "The d shells of Ba, Sr and Ca are wide enough to take in part of the neighbours' states, so their weight at the Fermi level can be too high.", "These states are calculated without spin–orbit coupling, which would split Ba 5p."], "caution": "The crystal's structure or ground state is in some doubt; see the notes after the results.", "values": {"filled_shells": {"Ba 5p": {"electrons_per_atom": 6.0, "centre_eV": -14.78, "lower_mark_eV": -14.9, "upper_mark_eV": -14.6}}, "states_at_the_fermi_level_per_eV_per_atom": 1.1, "mean_states_per_eV_per_atom_in_ranges_from_the_fermi_level": {"−1.5 to 0 eV": 0.94, "−0.3 to 0 eV": 1.02, "0 to 0.3 eV": 1.21, "0 to 1.5 eV": 1.79}, "shares_at_the_fermi_level_percent": {"Ba 5d": 44, "Sr 4d": 31, "Ca 3d": 7, "the rest": 18}, "states_at_the_fermi_level_per_eV_per_atom_of_its_element": {"Ba 5d": 1.12, "Sr 4d": 0.81, "Ca 3d": 0.53}}, "structure": {"cell": {"a": 10.471, "b": 12.347, "c": 13.338, "beta": 91.55}, "sites": [["Ba", "4i", 0.1625, 0, 0.4188], ["Ba", "8j", 0.1928, 0.1827, 0.7542], ["Sr", "4g", 0, 0.3238, 0], ["Sr", "4h", 0, 0.3229, 0.5], ["Sr", "4i", 0.1643, 0, 0.0812], ["Ca", "4i", 0.4776, 0, 0.2527]], "relaxed_in": "r²SCAN", "starting_structure": "a calculated one from the Alexandria database"}, "ground_state": {"method": "r²SCAN", "program": "our DFT code", "energy_above_hull_meV_per_atom": 77, "magnetic_order": "antiferromagnetic"}, "notes_on_the_results": {"notes": ["Within 1.5 eV of the Fermi level the density of states, per eV and atom and averaged over about 0.1 eV, is highest (2.15) at +1.25 eV. Within 1.5 eV of the Fermi level it is lowest (0.55) at the lower end of that range.", "The remaining notes are on the crystal's structure and ground state.", "The crystal lies 77 meV per atom above another structure of this formula, one from Alexandria in space group P6_3/m.", "DFT often gives a metal weak moments that the real one lacks, so this one's may not be real.", "Against the structure on which the magnetic orders were first compared, the lowest one's relaxation strains the crystal by up to 2.2% and shifts atoms by up to 0.07 Å."]}, "run_times": {"this_property": ["Our DFT code, r²SCAN single point with density of states, with its SCF unconverged, 2 runs (28 atoms, 75 k-points, 243-point k-mesh for the density of states, spin-polarised): 21 to 30 min each on 16 vCPUs (Intel Xeon).", "Our DFT code, r²SCAN single point with density of states, 2 runs (28 atoms, 75 k-points, 243-point k-mesh for the density of states, spin-polarised): 16 to 20 min each on 32 vCPUs (Intel Xeon).", "Together these used 33 vCPU-hours.", "Of these, the runs added for the analysis of the shells (methods run: r²SCAN) used 18 vCPU-hours.", "Of these, the runs added for the analysis of the Fermi level (methods run: r²SCAN) used 14 vCPU-hours.", "A calculation may also rest on runs that weren't added for it."]}}